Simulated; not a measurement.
{"formula": "LiCa2ScTe4", "space_group": "P2/m", "property": "orbital make-up of the electronic states", "method": {"name": "r²SCAN+rVV10, with Löwdin's projections of the states", "program": "our DFT code", "known_error": "In our tests on 61 crystals, our DFT code and VASP agreed within 0.05 eV on a centre and 1 point on a share nine times in ten, but another choice of orbitals often changes a share by 10 to 60% of itself, and typically moves a centre by 0.1 eV, or by 0.3 for an early metal's d and 0.7 for a metal's p."}, "notes": ["Our DFT code projects the states on free atoms' orbitals, made orthogonal by Löwdin's method, and our own script averages over energy, so counts and shares are approximate.", "A shell's centre is the mean energy of the middle 80% of its filled states, over all its element's atoms, and its marks are the means around their 10% and 90% points. Its count includes its share of the bonds, so a formally empty shell has one too.", "Energies are from the valence-band top, and states are counted down to −17 eV. A shell may have gaps between its marks, so its centre is a mean and needn't be a level. Weight in a distant band can pull a mark far out, and the centre too.", "The shares of the highest filled and the lowest empty state are means over any states that are degenerate with them. Those within 0.3 eV can differ, since a flatter band nearby can outweigh that state.", "The rest of the states lies in shells that aren't named, such as most elements' outer s, or in no orbital, as between the atoms. Most metals' empty p shells aren't projected on, so their neighbours' counts and shares take in part of that weight.", "The empty d shell of Ca is projected on for the shares, and not for the counts.", "The d shells of Ca and Sc are wide enough to take in part of the neighbours' states, so their weight in the filled states can be too high.", "These states are calculated without spin–orbit coupling, which would split Te 5p.", "The remaining notes are on the crystal's structure and ground state.", "Without spin–orbit coupling, a narrow gap in r²SCAN+rVV10 of a compound of Sb, Te, Hg or Tl can be too wide as well as too narrow.", "With spin–orbit coupling a gap in r²SCAN+rVV10 is usually too narrow, so it needn't be nearer the real one than the gap without."], "values": {"filled_shells": {"Sc 3d": {"electrons_per_atom": 1.6, "centre_eV": null, "lower_mark_eV": null, "upper_mark_eV": -1.2}, "Te 5s": {"electrons_per_atom": 1.8, "centre_eV": -10.52, "lower_mark_eV": -11.1, "upper_mark_eV": -9.8}, "Te 5p": {"electrons_per_atom": 5.1, "centre_eV": -2.09, "lower_mark_eV": -3.5, "upper_mark_eV": -0.8}}, "shares_within_0.3_eV_of_the_valence_band_top_percent": {"Te 5p": 93, "Ca 3d": 3, "Sc 3d": 2, "the rest": 2}, "shares_within_0.3_eV_of_the_conduction_band_bottom_percent": {"Sc 3d": 73, "Ca 3d": 18, "Te 5p": 4, "the rest": 6}, "shares_of_the_highest_filled_state_percent": {"Te 5p": 99, "the rest": 1}, "shares_of_the_lowest_empty_state_percent": {"Sc 3d": 70, "Ca 3d": 24, "Te 5p": 1, "the rest": 6}}, "structure": {"cell": {"a": 7.463, "b": 4.329, "c": 7.487, "beta": 108.74}, "sites": [["Li", "1a", 0, 0, 0], ["Ca", "1e", 0.5, 0.5, 0], ["Ca", "1g", 0.5, 0, 0.5], ["Sc", "1f", 0, 0.5, 0.5], ["Te", "2m", 0.2285, 0, 0.7408], ["Te", "2n", 0.2319, 0.5, 0.2506]], "relaxed_in": "r²SCAN+rVV10", "starting_structure": "a calculated one from the Alexandria database"}, "ground_state": {"method": "r²SCAN+rVV10", "program": "our DFT code", "energy_above_hull_meV_per_atom": 59, "magnetic_order": "none"}, "notes_on_the_results": {"notes": ["Part of Sc 3d lies far down, among the s bands, which pull its lower mark down to −6.6 eV, and can pull its centre too, which comes out at −2.34 eV, so neither is given as a value."]}, "run_times": {"this_property": ["Our DFT code, r²SCAN+rVV10 single point with density of states, 2 runs (8 atoms, 112 k-points, 832-point k-mesh for the density of states): 28 to 30 s each on 16 vCPUs (Intel Xeon).", "Of these, the runs added for the analysis of the shells (methods run: r²SCAN+rVV10) used 7.5 vCPU-minutes.", "Of these, the runs added for the analysis of the band edges (methods run: r²SCAN+rVV10) used 8.0 vCPU-minutes.", "A calculation may also rest on runs that weren't added for it."]}}